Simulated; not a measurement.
{"formula": "Na2LaNpO6", "space_group": "P2_1/c", "property": "band gap", "method": {"name": "HSE06, without phonons or spin–orbit coupling, but for the values that name the coupling", "program": "dft", "known_error": "In our three tests on gaps that end in an empty f level, HSE06 without spin–orbit coupling lay 0 to 1.1 eV above the measured optical gap."}, "notes": ["The change that spin–orbit coupling makes to the gap is from HSE06 made self-consistent with it.", "Coordinates of k are in the reciprocal axes of the conventional cell."], "structure": {"cell": {"a": 5.788, "b": 6.012, "c": 10.167, "beta": 124.61}, "sites": [["Na", "4e", 0.2359, 0.0416, 0.7411], ["La", "2a", 0, 0, 0], ["Np", "2d", 0.5, 0, 0.5], ["O", "4e", 0.1615, 0.1682, 0.4518], ["O", "4e", 0.2674, 0.7195, 0.4289], ["O", "4e", 0.3853, 0.0621, 0.2744]], "relaxed_in": "r²SCAN", "starting_structure": "a calculated one from the Alexandria database"}, "values": {"band_gap_eV": 3.14, "gap_type": "direct", "valence_top_at": "Γ", "conduction_bottom_at": "Γ", "least_direct_gap_eV": 3.14, "band_gap_with_spin_orbit_eV": 2.67, "gap_type_with_spin_orbit": "indirect", "least_direct_gap_with_spin_orbit_eV": 2.73}, "ground_state": {"method": "r²SCAN", "program": "dft", "energy_above_hull_meV_per_atom": 53, "band_gap_eV": 1.41, "band_gap_with_spin_orbit_eV": 1.01, "magnetic_order": "none"}, "notes_on_the_results": {"notes": ["The conduction bands are as low at the zone-boundary point k = (0.5, 0, 0), to within 0.01 eV."]}, "run_times": {"this_property": ["HSE06 single point with band energies, 2 runs (20 atoms): 44 s (18 k-points, bands at 1 k-point) and 5.5 min (60 k-points, bands at 7 k-points) on 16 vCPUs.", "HSE06+SOC single point with band energies (20 atoms, 18 k-points, bands at 1 k-point): 9.0 min on 32 vCPUs (Intel Xeon).", "Together these used 6.5 vCPU-hours."]}}